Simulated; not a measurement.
{"title": "the dangling bond of (*Ge)₂(*GeH)Ge• taking F from SF₄, on Ge(100)-(2×1), with one H on each dimer atom", "sort": "a dangling bond's halogenation", "process": "chemical etching, by neutral molecules or atoms in a vacuum, with no ions, light or solvent", "equation": "(*Ge)₂(*GeH)Ge• + SF₄(g) → (*Ge)₂(*GeH)GeF + SF₃(g)", "notation": "A star marks an atom that is bound to the rest of the solid, a dot a dangling bond, and (g) one molecule or atom in the gas.", "surface": "Ge(100)-(2×1), with one H on each dimer atom. On the reacting Ge atom, H was taken off, which leaves a dangling bond.", "molecules": ["SF₄, sulfur tetrafluoride"], "series": [{"series": "A dangling bond takes a halogen from a molecule (the surface: Ge(100)-(2×1), with one H on each dimer atom; the site: 1; the atom's end groups: none; the atom's bonds to the solid: 3)", "what_changes": "the etchant", "here": "SF₄"}, {"series": "A dangling bond takes a halogen from a molecule (the etchant: SF₄; the atom's end groups: none; the atom's bonds to the solid: 3)", "what_changes": "the surface and its site", "here": "Ge(100)-(2×1), with one H on each dimer atom; site 1; (*Ge)₂(*GeH)Ge"}], "method": {"slab": "The slab was cut from the bulk crystal, with 7 atomic layers and an H-capped back. The lowest 2 layers and their H are held. For this record DFT relaxed all but the 32 held atoms of the slab's 79 (Ge₅₆H₂₃), in a periodic cell of 11.31 by 11.31 Å at 90° (1.28 nm²) that is 27.5 Å high. The cell's sides and the held atoms' places were set beforehand, with our DFT code, another plane-wave PAW code.", "dft": "Plane-wave PAW DFT in VASP 6.6.1, with a cutoff of 500 eV, a 2×2 mesh of k-points shifted from Γ by 0.5 and 0.5 of a step, Gaussian smearing of 0.01 eV and a dipole correction. Each gas is one molecule in a box, at the same cutoff. The PAW datasets are VASP's F_GW_new, Ge_GW, Ge_d, H_GW and S_h, whose projectors are applied in real space on slabs. Of an element's two, the one with the d shell as valence is for its atoms in the bonds that the search named, those that leave, those bound to N, O or F before the step, and a gas's. Structures were converged on r²SCAN+rVV10's own forces, to 0.045 eV/Å unless a doubt says otherwise, by our optimiser, in which a learned potential only chooses the next point. Each energy is then a single point from a fresh start, with its total moment held at a whole number. Where a closed shell on a slab had orbitals that polarise easily, or a narrow gap, a start with opposed moments was tried too, and a triplet if that won, if the gap was narrow or, in r²SCAN+rVV10, if one atom had filled and empty levels close together. A molecule with a small gap was tried at other total moments. Other methods began from r²SCAN+rVV10's moments, and on a slab kept an open shell's total. The lowest state is given, and that search can miss a lower one. The values in HSE06-D3(BJ), rev-vdW-DF2 and RPBE are such single points on r²SCAN+rVV10's structures, and not those methods' own minima or saddles. RPBE has no dispersion term, so can put a state that dispersion binds, as it does a large adsorbed molecule, far too high. Short launches in RPBE start each run, seed its spins, and print the charges of r²SCAN+rVV10's orbitals, which they then hold still. Their energies and forces, of which VASP can warn, aren't used. HSE06's exact exchange is on VASP's coarser grid (PRECFOCK = Fast), which by an estimate puts about 1% of such cases off by 0.02 to 0.05 eV, or over 10% of a small value.", "search": "Paths were searched with the potential PET-MAD (PET-MAD-S 1.6, learned from r²SCAN without spin), with D3(BJ) added. From 2 choices of reacting atoms it relaxed 112 poses with the bonds half made, tried to climb from 16 of them to saddles, and drove the bonds from 10 other starts, and found 21 paths, repeats included. 6 of the lowest paths were then tried in DFT. The record gives one that runs downhill from the gas if there is one, and otherwise the lowest, preferring those without side reactions. Each saddle has a negative curvature in DFT, and was followed down on both sides. A lower path, or another reaction altogether, may exist. Any barrier between the gas and the path's start wasn't searched for in DFT. Beside those counts, a second search from 40 new starts, with another learned potential, offered DFT two further paths. The path that is given came from it. The lowest product was also sought by a second search, from new starts.", "clusters": "A value “on a cluster” is the slab's in HSE06-D3(BJ), plus the named method's less HSE06-D3(BJ)'s on H9F4Ge4S, which is cut from each structure around the reacting atoms, with H on its 8 cut bonds. A gas is its own cluster. Those runs are PySCF's, all-electron and scalar-relativistic (X2C), with density fitting and no counterpoise correction. The functionals are in x2c-TZVPPall with added diffuse functions, and the VV10 and rVV10 terms are evaluated on densities that were converged without them. Whatever the cluster leaves out, such as most of a molecule's binding by dispersion, stays the hybrid's. As a test of the cut, the change from r²SCAN+rVV10 to HSE06-D3(BJ) in the barrier differs by 0.03 eV between cluster and slab, or 5% of that value. In six steps of deposition, ωB97M-V's values on a cluster lay a mean 0.07 eV (6%) from its values on the whole slab in our DFT code, mostly binding more, and 0.19 eV (25%) for one adsorption.", "zero_point_terms": "They are harmonic, from the vibrations of 10 atoms at and around the reacting bonds, with all the others held. DFT's are from central differences of 0.03 Å, which soften the turning of an X–H, so that a free H₂'s or HF's reads up to about 200i cm⁻¹. "}, "known_errors": ["For five abstractions of H from silanes and germane by H or Br atoms in the gas, whose measured activation energies are 0.03 to 0.22 eV, r²SCAN+rVV10 and HSE06-D3(BJ) gave no barrier, and CCSD(T) on r²SCAN+rVV10's paths was 67% too low, so all missed our mark. These checks, and any counts of repeated searches, are from calculations in our DFT code, another code. The quickest 26 of 28 steps that were searched afresh in both codes had the same sort of outcome, though in one a search found only a part of the path. Their r²SCAN+rVV10 barriers and other energies differed by a mean 0.018 eV (under 2%), and by at most 0.05 eV but for two reaction energies (0.13 and 0.28 eV), whose searches probably found different products. The other 2 weren't compared.", "In a random 44 steps with a whole barrier, a harder search from another seed moved that by a mean 0.04 eV (3%), and lowered no highest saddle by over 0.05 eV, but in two it found only a barrier 0.3 or 0.5 eV (5 or 48%) higher. Of eight with a partial or stray path, it lowered one by 1.05 eV (75% of those barriers' mean). Of 11 with no barrier, it gave a saddle in one. ", "Energies are electronic ones, extrapolated to no smearing, with no zero-point, thermal or entropy terms and no spin–orbit coupling. They hold for this slab and coverage, and the slab's size wasn't varied for this case."], "doubts": ["Semilocal DFT spreads an unpaired electron too widely, which usually lowers a radical's barriers, and can remove them.", "Some of these results are doubtful; see the notes after them."], "reacting_bonds": {"mechanism_searched": "The reacting Ge atom takes F from the molecule, whose rest leaves as a radical.", "site_and_mechanism": "directly", "bonds_to_form": ["Ge49–F81"], "bonds_to_break": ["F81–S80"]}, "outcome": "One saddle was found on the path.", "values": [{"quantity": "barrier", "definition": "The energy of the saddle less that of the path's start.", "eV": {"r²SCAN+rVV10": 0.49, "HSE06-D3(BJ)": 0.61, "rev-vdW-DF2": 0.37, "RPBE": 0.51, "ωB97M-V on a cluster": 0.53}, "agreement": "The slab's 3 methods with dispersion span 0.24 eV, or 49% of r²SCAN+rVV10's value.", "zero_point_term_to_add_eV": {"r²SCAN+rVV10": -0.03}}, {"quantity": "saddle's energy from the gas", "definition": "The energy of the saddle less that of the reactants apart. It's negative where the saddle lies below the gas's level.", "eV": {"r²SCAN+rVV10": -0.02, "HSE06-D3(BJ)": 0.23, "rev-vdW-DF2": -0.09, "RPBE": 0.57, "ωB97M-V on a cluster": 0.34}, "agreement": "The slab's 3 methods with dispersion disagree on the sign, and span 0.32 eV.", "zero_point_term_to_add_eV": {"r²SCAN+rVV10": -0.04}}, {"quantity": "reverse barrier", "definition": "The energy of the saddle less that of the path's end.", "eV": {"r²SCAN+rVV10": 1.19, "HSE06-D3(BJ)": 1.17, "rev-vdW-DF2": 1.22, "RPBE": 0.93, "ωB97M-V on a cluster": null}, "agreement": "The slab's 3 methods with dispersion span 0.05 eV, or 4% of r²SCAN+rVV10's value.", "zero_point_term_to_add_eV": {"r²SCAN+rVV10": 0.01}}, {"quantity": "largest rise", "definition": "Each method's own largest rise from one state to a later one, between the reactants and the products, among the states that it calculated. In r²SCAN+rVV10 it's from the path's start to the saddle.", "eV": {"r²SCAN+rVV10": 0.49, "HSE06-D3(BJ)": 0.61, "rev-vdW-DF2": 0.56, "RPBE": 0.57, "ωB97M-V on a cluster": 0.53}, "agreement": "The slab's 3 methods with dispersion span 0.12 eV, or 24% of r²SCAN+rVV10's value.", "zero_point_term_to_add_eV": {"r²SCAN+rVV10": -0.03}}, {"quantity": "adsorption energy", "definition": "The energy of the path's start less that of the reactants apart. It's negative where the gas binds, before any of its bonds parts. In that state it already has a chemical bond to the surface (Ge49–S80 at 2.58 Å). Only places near the reacting sites were searched.", "eV": {"r²SCAN+rVV10": -0.51, "HSE06-D3(BJ)": -0.38, "rev-vdW-DF2": -0.46, "RPBE": 0.06, "ωB97M-V on a cluster": -0.19}, "agreement": "The slab's 3 methods with dispersion agree on the sign, and span 0.13 eV, or 25% of r²SCAN+rVV10's value. RPBE, without dispersion, has the opposite sign to r²SCAN+rVV10.", "zero_point_term_to_add_eV": {"r²SCAN+rVV10": -0.01}}, {"quantity": "reaction energy", "definition": "The energy of the products apart less that of the reactants apart. It's negative where the step releases energy. The surface after was relaxed from this path's end, and may not be in its lowest form.", "eV": {"r²SCAN+rVV10": -0.77, "HSE06-D3(BJ)": -0.72, "rev-vdW-DF2": -0.75, "RPBE": -0.82, "ωB97M-V on a cluster": -0.68}, "agreement": "The slab's 3 methods with dispersion agree on the sign, and span 0.05 eV, or 6% of r²SCAN+rVV10's value. RPBE, without dispersion, has the same sign as r²SCAN+rVV10.", "zero_point_term_to_add_eV": {"r²SCAN+rVV10": -0.06}}, {"quantity": "reaction energy before anything leaves", "definition": "The energy of the path's end less that of the reactants apart.", "eV": {"r²SCAN+rVV10": -1.21, "HSE06-D3(BJ)": -0.94, "rev-vdW-DF2": -1.31, "RPBE": -0.36, "ωB97M-V on a cluster": null}, "agreement": "The slab's 3 methods with dispersion agree on the sign, and span 0.37 eV, or 31% of r²SCAN+rVV10's value. RPBE, without dispersion, has the same sign as r²SCAN+rVV10.", "zero_point_term_to_add_eV": {"r²SCAN+rVV10": -0.05}}, {"quantity": "desorption energy of what leaves", "definition": "The energy of the products apart less that of the path's end. It includes the surface's relaxation afterwards, and no barrier to it was searched for. At the path's end that radical has taken 0.5 of an electron from the surface, by Bader's charges. Semilocal functionals favour such transfers, so the values of those with dispersion are probably too high.", "eV": {"r²SCAN+rVV10": 0.45, "HSE06-D3(BJ)": 0.22, "rev-vdW-DF2": 0.56, "RPBE": -0.46, "ωB97M-V on a cluster": null}, "agreement": "The slab's 3 methods with dispersion agree on the sign, and span 0.34 eV, or 76% of r²SCAN+rVV10's value. RPBE, without dispersion, has the opposite sign to r²SCAN+rVV10.", "zero_point_term_to_add_eV": {"r²SCAN+rVV10": -0.01}}], "rate_constants": {"about": "log₁₀ of rates in s⁻¹ over one saddle at one site, by harmonic transition-state theory. Each takes its method's energies, and r²SCAN+rVV10's quantum vibrations of the atoms that the zero-point terms cover, with those under 50 cm⁻¹ raised to that. The spread is that of the methods with dispersion. It isn't the whole error, since tunnelling, other paths, anharmonic motion and the other atoms' entropy are left out. None is given where a barrier is too low for the theory, or from a molecule that the method binds by under 3kT. They haven't been checked against measurements, and aren't rates of growth or etching.", "tables": [{"of": "From the gas over the saddle. It's for a free site and an ideal gas at 1 Torr, and holds while adsorbed molecules mostly desorb again. None is given where they would mostly fill the site.", "rates": [{"celsius": 25, "log10_per_second": {"r²SCAN+rVV10": 1.8, "HSE06-D3(BJ)": -2.5, "rev-vdW-DF2": 2.9, "RPBE": -8.2, "ωB97M-V on a cluster": -4.4}, "spread_in_decades": 7.3}, {"celsius": 250, "log10_per_second": {"r²SCAN+rVV10": 1.8, "HSE06-D3(BJ)": -0.6, "rev-vdW-DF2": 2.5, "RPBE": -3.9, "ωB97M-V on a cluster": -1.7}, "spread_in_decades": 4.2}, {"celsius": 600, "log10_per_second": {"r²SCAN+rVV10": 2.1, "HSE06-D3(BJ)": 0.7, "rev-vdW-DF2": 2.5, "RPBE": -1.3, "ωB97M-V on a cluster": 0.0}, "spread_in_decades": 2.5}]}, {"of": "From the path's start over the saddle. The molecule can desorb instead, so this doesn't rank gases by how readily they react.", "rates": [{"celsius": 25, "log10_per_second": {"r²SCAN+rVV10": 4.9, "HSE06-D3(BJ)": 2.8, "rev-vdW-DF2": 7.0, "RPBE": null, "ωB97M-V on a cluster": 4.2}, "spread_in_decades": 4.2}, {"celsius": 250, "log10_per_second": {"r²SCAN+rVV10": 8.3, "HSE06-D3(BJ)": 7.2, "rev-vdW-DF2": 9.5, "RPBE": null, "ωB97M-V on a cluster": 7.9}, "spread_in_decades": 2.3}, {"celsius": 600, "log10_per_second": {"r²SCAN+rVV10": 10.2, "HSE06-D3(BJ)": 9.5, "rev-vdW-DF2": 10.9, "RPBE": null, "ωB97M-V on a cluster": null}}]}, {"of": "Backwards from the path's end over the saddle. The molecule can desorb instead, so this doesn't rank gases by how readily they react.", "rates": [{"celsius": 25, "log10_per_second": {"r²SCAN+rVV10": -8.4, "HSE06-D3(BJ)": -8.0, "rev-vdW-DF2": -8.9, "RPBE": null}, "spread_in_decades": 0.9}, {"celsius": 250, "log10_per_second": {"r²SCAN+rVV10": 0.3, "HSE06-D3(BJ)": 0.5, "rev-vdW-DF2": 0.0, "RPBE": null}, "spread_in_decades": 0.5}, {"celsius": 600, "log10_per_second": {"r²SCAN+rVV10": 4.9, "HSE06-D3(BJ)": null, "rev-vdW-DF2": 4.7, "RPBE": null}}]}]}, "notes": ["A separate search over sites and conformers found no product of this equation alone that lies more than 0.05 eV below this path's.", "ωB97M-V on a cluster gave no energy for the path's end. A closed shell or a doublet on the cluster can't stand for the slab's spin.", "HSE06-D3(BJ)'s values, and any that build on them, are less sure for the path's end, where r²SCAN+rVV10's gap is under 0.3 eV, since exact exchange on so few k-points can open a false gap."], "states": {"about": "All of these are r²SCAN+rVV10's, unless a key names another method. An atom's number is its place in the cell, and a bonded neighbour is any atom within about 1.3 times the sum of the covalent radii, which at a saddle can be a mere contact. Energies count from the surface before the step, with any arriving gas far away. An imaginary wavenumber is from DFT's curvature along a direction that the optimiser's model gave, so its size is roughly a lower limit. Stiff vibrations are the harmonic ones above 1300 cm⁻¹, of the atoms around the reacting bonds alone. An atom's moment is that within its Voronoi cell. A slab's gap and edges are those of the whole thin slab at its k-points, surface states and underside included, so they aren't the material's own. Those points omit Γ, so they can overstate even the slab's gap, and serve only to compare states. Where a molecule has no bound empty level, its LUMO is a state of its box. The dipole is the whole cell's, and is positive where its positive end is on top. Bader's charges are left out where their basins were doubtful, and on a slab with covalent bonds between like atoms, where their signs can mislead. Hirshfeld's are on another scale, and are usually several times smaller. ", "in_order": [{"state": "the surface before the step", "is": "a minimum", "stiff_vibrations_per_cm": [2075], "bonded_neighbours_Å": {"Ge49": "Ge41 2.46, Ge42 2.46, Ge52 2.52"}, "hirshfeld_charges_e": {"Ge49": 0.01}, "moments_muB": {"cell": 1.0, "Ge49": 0.58}, "gap_eV": {"r²SCAN+rVV10": 0.75, "HSE06-D3(BJ)": 1.09}, "band_edges_from_the_vacuum_eV": {"r²SCAN+rVV10": {"highest_filled": -4.93, "lowest_empty": -4.18}, "HSE06-D3(BJ)": {"highest_filled": -5.11, "lowest_empty": -4.02}}, "dipole_e_Å": -0.04}, {"state": "the arriving gas", "is": "a molecule of SF₄", "lengths_Å": {"F81–S80": 1.56}, "bonded_neighbours_Å": {"S80": "F81 1.56, F82 1.56, F83 1.67, F84 1.67", "F81": "S80 1.56"}, "hirshfeld_charges_e": {"S80": 0.54, "F81": -0.07}, "homo_lumo_gap_eV": {"r²SCAN+rVV10": 5.7, "HSE06-D3(BJ)": 7.05}}, {"state": "the path's start", "is": "a minimum", "energy_eV": -0.51, "lengths_Å": {"Ge49–F81": 3.0, "F81–S80": 1.59}, "stiff_vibrations_per_cm": [2098], "bonded_neighbours_Å": {"Ge49": "Ge42 2.44, Ge41 2.44, Ge52 2.51, S80 2.58", "S80": "F81 1.59, F82 1.62, F83 1.68, F84 1.70, Ge49 2.58", "F81": "S80 1.59"}, "hirshfeld_charges_e": {"Ge49": 0.04, "S80": 0.45, "F81": -0.1}, "moments_muB": {"cell": 1.0, "S80": 0.3, "Ge49": 0.27}, "gap_eV": {"r²SCAN+rVV10": 0.69, "HSE06-D3(BJ)": 1.06}, "dipole_e_Å": -0.45, "other_bonds_since_the_reactants": "Ge49–S80 formed"}, {"state": "the saddle", "is": "a saddle", "energy_eV": -0.02, "lengths_Å": {"Ge49–F81": 2.26, "F81–S80": 1.91}, "angles_deg": {"S80–F81–Ge49": 76}, "imaginary_wavenumber_per_cm": 265, "stiff_vibrations_per_cm": [2107], "bonded_neighbours_Å": {"Ge49": "F81 2.26, Ge42 2.43, Ge41 2.48, Ge52 2.50, S80 2.58", "S80": "F82 1.59, F83 1.68, F84 1.71, F81 1.91, Ge49 2.58", "F81": "S80 1.91, Ge49 2.26"}, "hirshfeld_charges_e": {"Ge49": 0.1, "S80": 0.41, "F81": -0.19}, "moments_muB": {"cell": 1.0, "S80": 0.42, "F81": 0.17, "Ge49": 0.11}, "gap_eV": {"r²SCAN+rVV10": 0.67, "HSE06-D3(BJ)": 1.09}, "dipole_e_Å": -0.48}, {"state": "the path's end", "is": "a minimum", "energy_eV": -1.21, "lengths_Å": {"Ge49–F81": 1.76, "F81–S80": 3.0}, "stiff_vibrations_per_cm": [2099], "bonded_neighbours_Å": {"Ge49": "F81 1.76, Ge42 2.46, Ge41 2.47, Ge52 2.49", "S80": "F82 1.58, F83 1.70, F84 1.80", "F81": "Ge49 1.76"}, "hirshfeld_charges_e": {"Ge49": 0.18, "S80": 0.35, "F81": -0.25}, "moments_muB": {"cell": 1.0, "S80": 0.37}, "gap_eV": {"r²SCAN+rVV10": 0.05, "HSE06-D3(BJ)": 0.16}, "dipole_e_Å": -0.51}, {"state": "the surface after the step", "is": "a minimum", "lengths_Å": {"Ge49–F81": 1.77}, "stiff_vibrations_per_cm": [2087], "bonded_neighbours_Å": {"Ge49": "F81 1.77, Ge42 2.45, Ge41 2.45, Ge52 2.51", "F81": "Ge49 1.77"}, "hirshfeld_charges_e": {"Ge49": 0.18, "F81": -0.26}, "gap_eV": {"r²SCAN+rVV10": 1.39, "HSE06-D3(BJ)": 1.75}, "band_edges_from_the_vacuum_eV": {"r²SCAN+rVV10": {"highest_filled": -5.22, "lowest_empty": -3.82}, "HSE06-D3(BJ)": {"highest_filled": -5.41, "lowest_empty": -3.66}}, "dipole_e_Å": -0.24}, {"state": "the leaving gas", "is": "a molecule of SF₃", "bonded_neighbours_Å": {"S80": "F83 1.58, F84 1.67, F82 1.67"}, "hirshfeld_charges_e": {"S80": 0.45}, "moments_muB": {"molecule": 1.0, "S80": 0.67, "F82": 0.13, "F84": 0.13}, "homo_lumo_gap_eV": {"r²SCAN+rVV10": 2.12, "HSE06-D3(BJ)": 3.3}}]}, "structures": {"about": "Positions in Å of the reacting groups and the atoms that hold them, with the vacuum along +z. The minima and saddles are r²SCAN+rVV10's. The slab is periodic in its plane, so two bonded atoms may be printed a cell apart.", "the path's start": "Ge41 4.29 4.15 14.00; Ge42 7.17 7.03 13.99; Ge49 6.22 5.11 15.15; Ge52 7.98 3.33 15.28; S80 5.38 5.94 17.45; F81 6.91 6.09 17.90; F82 4.88 6.46 18.90; F83 5.42 4.37 18.05; F84 5.44 7.55 16.93", "the saddle": "Ge41 4.27 4.14 14.02; Ge42 7.17 7.03 13.97; Ge49 6.25 5.11 15.14; Ge52 7.98 3.32 15.28; S80 4.98 6.00 17.21; F81 6.88 5.86 17.18; F82 5.19 6.57 18.68; F83 5.01 4.45 17.86; F84 5.24 7.59 16.63", "the path's end": "Ge41 4.32 4.14 14.09; Ge42 7.16 7.00 14.03; Ge49 6.30 5.05 15.24; Ge52 8.04 3.27 15.26; S80 3.18 5.98 16.35; F81 6.04 5.33 16.97; F82 3.57 6.56 17.77; F83 2.09 4.93 17.11; F84 4.38 7.14 15.65"}, "notes_on_the_results": {"doubts": ["The relaxation of the leaving gas ran out of steps, with a largest force of 0.04 eV/Å."]}, "run_times": ["search for the step's paths with the learned potential PET-MAD and D3(BJ) (84 atoms): 1,890 s on 16 vCPUs (AMD EPYC).", "starts for a second search with the learned potential PET-MAD and D3(BJ) (84 atoms): 244 s on 8 vCPUs (AMD EPYC).", "searches for saddles and their ends with a learned potential, and not DFT (84 atoms): 45 s on one shared H100.", "single points on a second search's paths with the learned potential PET-MAD and D3(BJ) (84 atoms): 88 s on 4 vCPUs (AMD EPYC).", "search for the lowest product with the learned potential PET-MAD and D3(BJ) (84 atoms): 122 s on 16 vCPUs (AMD EPYC).", "first guesses at the step's saddles with the learned potential PET-MAD and D3(BJ) (84 atoms): 227 s on 16 vCPUs (AMD EPYC).", "relaxations with a learned potential, and not DFT (80 atoms): 8 s on one shared H100.", "checks of the proposed structures with the learned potential PET-MAD and D3(BJ) (84 atoms): 37 s on 8 vCPUs (Intel Xeon).", "single points of a molecule or a capped cluster in HSE06-D3(BJ), ωB97M-V, r²SCAN+rVV10, in a triple-zeta basis, in PySCF, 4 runs (4 to 14 atoms): 43 to 209 s each on 8 vCPUs (AMD EPYC, Intel Xeon).", "single points of a molecule or a capped cluster in HSE06-D3(BJ), ωB97M-V, r²SCAN+rVV10, in a triple-zeta basis, in PySCF, 2 runs (18 atoms): 434 to 447 s each on 16 vCPUs (AMD EPYC, Intel Xeon)."]}